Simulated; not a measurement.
{"formula": "Au4InAl", "space_group": "C2/m", "property": "relaxed structure and formation energy", "method": {"name": "r²SCAN", "program": "dft", "known_error": "On alloys and other crystals with few anions or none in our tests, it missed measured formation enthalpies by 0.05 eV per atom and volumes by 1.5% on average. Its competing phases and elements may have used any of our builds. Put on one zero, their energies agreed within 0.13 meV per atom in nine of ten, but about one magnetic run in fifty ended in another state."}, "notes": ["A learned potential took the relaxation's first steps, and DFT finished it. No distortion of lower symmetry was looked for, except any that an order of spins or orbitals brings, so the crystal may be unstable against one.", "The values with spin–orbit coupling rest on a further run, with no atom moved. All the others leave it out.", "The hull is built from a list of measured and predicted phases of these elements, in the same method. Most of those were relaxed by a learned potential and then loosely by DFT, which in a few left the potential's cell as it was.", "In our tests the cohesive energies of 22 transition metals missed by 0.4 eV per atom on average, and a compound carries its elements' errors in proportion.", "The states at the Fermi level are averaged over about 0.1 eV.", "A label such as Au1 counts that element's sites, in the structure's order.", "The formation energy is relative to fcc Au, tetragonal In and fcc Al.", "Our list of phases has no other structure of this formula, so none was compared."], "structure": {"cell": {"a": 5.063, "b": 5.014, "c": 8.474, "beta": 91.65}, "sites": [["Au", "4i", 0.0264, 0, 0.3427], ["Au", "4i", 0.4862, 0, 0.8248], ["In", "2a", 0, 0, 0], ["Al", "2d", 0, 0.5, 0.5]], "relaxed_in": "r²SCAN", "before_relaxation": {"source": "a calculated one from the Alexandria database", "space_group": "C2/m", "cell": {"a": 5.3, "b": 4.925, "c": 8.6, "beta": 92.91}, "sites": [["Au", "4i", 0.049, 0, 0.3456], ["Au", "4i", 0.475, 0, 0.8234], ["In", "2a", 0, 0, 0], ["Al", "2d", 0, 0.5, 0.5]]}}, "values": {"formation_energy_eV_per_atom": -0.215, "energy_above_hull_meV_per_atom": 48, "cohesive_energy_eV_per_atom": 3.5, "band_gap_eV": 0.0, "states_at_fermi_level_per_eV_per_atom": 0.27, "unenhanced_sommerfeld_coefficient_mJ_per_K2_per_mol_of_atoms": 0.63, "density_g_per_cm3": 14.36, "volume_Å3_per_atom": 17.92, "magnetic_order": "none", "formation_energy_with_spin_orbit_eV_per_atom": -0.224, "band_gap_with_spin_orbit_eV": 0.0, "states_at_fermi_level_with_spin_orbit_per_eV_per_atom": 0.27, "dimensions_of_bonding": 3, "is_polar": false, "nearest_neighbours_Å": {"Au–Au": 2.69, "Au–Al": 2.71, "Au–In": 2.9}, "neighbours": {"Au1": "5 Au (1 at 2.69, 3 at 2.88 and 1 at 2.92 Å), 4 Al (1 at 2.71, 2 at 2.84 and 1 at 3.01 Å) and 1 In at 2.90 Å", "Au2": "1 Al at 2.75 Å, 5 Au (3 at 2.88, 1 at 2.92 and 1 at 2.97 Å) and 4 In (3 at 2.91 and 1 at 2.96 Å)", "In": "10 Au (2 at 2.90, 6 at 2.91 and 2 at 2.96 Å)", "Al": "10 Au at 2.71 to 3.01 Å"}, "shortest_distances_of_other_pairs_Å": {"In–In": 3.56, "Al–Al": 3.56}, "lowest_mixture_of_other_formulas": [{"formula": "Au8Al3", "space_group": "R-3c", "share_of_atoms": 0.458, "formation_energy_eV_per_atom": -0.274, "structure_is_from": "the Materials Project"}, {"formula": "AuIn", "space_group": "Cmcm", "share_of_atoms": 0.333, "formation_energy_eV_per_atom": -0.28, "structure_is_from": "our own calculations"}, {"formula": "Au4Al", "space_group": "P2_13", "share_of_atoms": 0.208, "formation_energy_eV_per_atom": -0.212, "structure_is_from": "the Materials Project"}], "energy_above_that_mixture_meV_per_atom": 48}, "notes_on_the_results": {"notes": ["No lower state came from starting with parallel spins."]}, "run_times": {"relaxation_and_ground_state": ["The learned potential PET-MAD, first guess at the structure, which DFT may not use (6 atoms): 20 s on 4 vCPUs (AMD EPYC).", "r²SCAN single point, 4 runs (6 atoms): from 7 s (96 k-points, spin-polarised) to 18 s (288 k-points, light settings) on 4 vCPUs (Intel Xeon), summing to 57 s.", "r²SCAN relaxation, 3 runs (6 atoms): from 9 s (384 k-points, 8 steps) to 27 s (784 k-points, 11 steps) on 16 vCPUs (Intel Xeon), summing to 50 s.", "r²SCAN single point with band energies (6 atoms, 432 k-points, bands at 536 k-points): 22 s on 16 vCPUs (Intel Xeon).", "r²SCAN single point with density of states (6 atoms, 180 k-points, 1,440-point k-mesh for the density of states): 7 s on 16 vCPUs (Intel Xeon).", "r²SCAN+SOC single point with density of states (6 atoms, 180 k-points, 1,440-point k-mesh for the density of states): 23 s on 16 vCPUs (Intel Xeon).", "Together these used 32 vCPU-minutes."]}}